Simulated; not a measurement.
{"film": "amorphous InGaZnO₄ of low density (5.24 g/cm³)", "defect": "an oxygen vacancy", "series": "Oxygen vacancies in amorphous InGaZnO₄ of low density (5.24 g/cm³), from site to site", "method": "Plane-wave PAW DFT in our DFT code, at the one k-point (¼, ¼, ¼) and at the film's own fixed lattice. r²SCAN found the structures, with the middle of a smooth cutoff at 330 eV in the searches and then at 540 eV. HSE06, DD-PBE0 and HISS are single points at those structures, at 510 eV. DD-PBE0 has 1/ε∞ = 0.307 of exact exchange, by the film's calculated ε∞, and HISS is a double range-separated hybrid. An even number of electrons was relaxed without spin, and then tested for a lower magnetic state in r²SCAN, but in the hybrids only at saddles with a narrow gap. \"HSE06, relaxed\" is no single point, but has each structure converged again in HSE06. At each charge DFT relaxed starting structures about the site, and for a full shell that stayed there a learned potential proposed more. The lowest form at the site was taken, which needn't be the lowest in the cell. Where hops were searched, it then settled, step by step, into any lower minimum that it reaches with its electrons kept, either over less than 0.2 eV or, if that minimum is no hop away, by a way no higher than its lowest hop. Values are for the settled form unless they say otherwise. A vacancy lies at that O site of the perfect film which is left over when all O are matched to those by the least movement, so it can move while trapped electrons stay on some of the same metals. An ionised one often settles at another site, and its main level then includes that move. Annealing, which wasn't done, would let an ionised one find lower sites and the glass close up further about it, and so raise its levels. A formation energy has the Fermi level at the conduction edge, counts O from ½O₂ and H from ½H₂ at rest, and has Kumagai and Oba's correction for a charge's images. A level (q/q′) is the Fermi level at which those charges tie. Levels are counted from the same method's conduction edge in the perfect cell, with its atoms at rest, so a negative one is in the gap and a positive one in the band. That edge is at Γ, from a 2×2×2 mesh. Electrons that spread over more than a quarter of the atoms are the band's, and give no value. Atoms' shares and charges, lengths and harmonic wavenumbers are r²SCAN's. A free energy adds the ideal gas and three modes for each atom that comes or goes, and no other change in the film's vibrations or edges. To see whether the glass itself had relaxed, each full shell's form was undone, with any missing O put back in the best of up to 25 holes. A form one hop away wasn't, and may include such a gain. It's the end of one of the lowest few hops, and others may end lower. In, Ga and Zn count as bonded to O within 2.65, 2.35 and 2.5 Å, and to H within 2.45, 2.2 and 2.25. A bond to O is broken or made if it passes that by 0.15 Å on both sides. Coordinates are in Å from the O, the vacant site, the H or the middle of two H.", "film's_making": "The film is modelled by 8 cubic, periodic and stoichiometric cells of 168 atoms, with no surface and no hydrogen of their own. A learned potential cooled each from a melt, at 10 K/ps from 1,900 to 700 K, in a swollen box that it then released, which left it less dense, with wider voids. r²SCAN relaxed the cells to zero pressure, though a cube keeps a shear stress of about 1 GPa, and aged them: it put a vacancy (neutral, and +2) or a proton at each O, or a hydride beside each metal atom, relaxed, undid that and relaxed again, and kept any form that was over 0.04 eV lower with no O–O or metal–metal bond. A wider search can still find lower ones. A sputtered or ALD film isn't made so, and its structure may differ.", "known_errors": "At 34 sites r²SCAN's search was repeated with twice the effort and another seed. Of their 60 forms, 49 kept their energy within 0.05 eV. Seven came out lower, by up to 0.4 eV (about 30% of r²SCAN's gap), and four higher, by up to 0.75. Forms in five compositions were relaxed again in cells eight times as large, in r²SCAN at the lower cutoff and with no new search. Some bare vacancies then gave their electrons to the band, and fell by 0.4 to 1.5 eV (30% of r²SCAN's gap or more), so the small cell can hold forms that a film wouldn't. They were all three neutral ones whose filled level lay within 0.3 eV of the conduction edge, three of 13 from there to 0.7, and seven of nine at +1 within 0.6, but none of 13 deeper forms. With electrons kept at the defect, 39 levels moved by 0.05 eV (root mean square; 4% of that gap), and 81 formation energies by 0.06, but 20 others, in which more than five atoms move over 0.5 Å, by 0.18 (15%). At the same structures, 16 r²SCAN levels differed in VASP by 0.04 eV, and 40 formation energies by 0.07 (root mean squares; 3 and 5% of the gap). From each method's conduction edge, 29 levels lay on average 0.57 eV higher in r²SCAN than in the RPA with G₀W₀'s edge, and 0.40 higher in HSE06 (19 and 14% of G₀W₀'s gap). DD-PBE0's and HISS's differed from the RPA's by 2 and 5% of it (root mean squares), though their gaps are 17% wider. Where the ionised vacancy barely stays at its site, how far it settles depends on the search. ", "lab_check": "We found no measured thermodynamic level or formation energy of this defect in an amorphous film, so those and their trends with composition are unchecked. In crystalline ZnO, each method makes the vacancy deep, with no stable +1 charge, as is observed. Its filled level's depth there was 32% (1.0 eV) less than its absorption peak's energy in HSE06, which misses our bar of 0.8 eV, and 9 to 11% less in DD-PBE0 and HISS. With no bar set, 53 neutral vacancies' filled levels in amorphous InGaZnO₄ were compared with the mean optical depths of states in two sorts of transistor, which were put down to vacancies only by comparison with DFT. On average HSE06's were 17 and 31% too shallow, DD-PBE0's 36 and 13% too deep, and HISS's within 15%. HSE06's gap of amorphous InGaZnO₄ is 21% under measured ones, and DD-PBE0's and HISS's are 8 to 9% over.", "cell": {"atoms": "In24 Ga24 Zn24 O96", "side_Å": 13.5, "film's_density_g/cm³": 5.24}, "site": "cell 4, site 93 (Ga2Zn), an O that was chosen at random, apart from its cell's others", "that_O_in_the_perfect_film": {"its_metals_(and_how_many_O_each_has)": "Ga at 1.86 Å (4 O), Ga at 1.88 Å (4 O), Zn at 2.04 Å (4 O)", "Bader_charge_e": -1.31, "electron's_potential_energy_over_the_mean_at_O_eV": -0.22, "atoms_within_3.5_Å_xyz": "O 0.00 0.00 0.00; Ga 1.74 0.64 0.17; Ga -0.57 -1.74 0.40; Zn -1.57 0.89 -0.95; O 2.15 0.71 -1.63; O -1.42 -1.37 1.98; O 1.53 2.39 0.74; O -2.98 -0.24 -0.36; O 0.82 -2.86 0.76; O -0.78 1.21 -2.74; O -1.56 -2.63 -0.94; O 3.09 -0.34 1.00; Ga 0.97 1.66 -2.71; Zn 2.52 -2.14 0.84"}, "cell's_gap_eV": {"r²SCAN": 1.56, "HSE06": 2.66, "DD-PBE0": 3.91, "HISS": 3.53, "HSE06, relaxed": 2.73}, "calculated_static_permittivity_in_the_correction": 10.0, "charges": [{"charge": "+2", "starting_structures": "26, of which 2 went to another place or bonding", "film's_change": {"furthest_move": "Ga by 1.21 Å", "move_over_0.5_Å": "3 Ga, 8 O, 3 In and 2 Zn", "bonds_broken": "2 In–O and 1 Ga–O", "bonds_made": "3 In–O, 3 Ga–O and 1 Zn–O"}, "atoms_within_3.5_Å_xyz": "O 1.98 0.48 -1.53; Zn -2.30 0.97 -1.16; O 1.45 2.27 0.72; O -1.48 -1.71 1.92; Ga 2.81 1.17 0.02; O -2.99 -0.51 -0.31; O -0.98 1.24 -2.62; O 0.90 -2.89 0.52; Ga -0.92 -2.86 0.64; Ga 0.82 1.53 -2.57; Zn 2.46 -1.87 0.55", "formation_energy_eV": {"r²SCAN": 2.99, "HSE06": 3.48, "DD-PBE0": 4.6, "HISS": 4.53, "HSE06, relaxed": 3.55}, "of_which_the_images'_correction_in_r²SCAN_eV": 0.36}, {"charge": "+1", "starting_structures": "4, of which 4 gave electrons to the conduction band", "no_form": "r²SCAN found none here, and the hybrids weren't tried."}, {"charge": "0", "starting_structures": "31, of which 7 gave electrons to the conduction band", "trapped_electrons": {"of_the_highest_filled_level": "Ga with 3 O has 21% (and gains 0.67 e), Ga with 3 O has 17% (and gains 0.54 e)", "closest_of_those_metals": "Ga–Ga at 2.67 Å, against 3.33 in the perfect film"}, "film's_change": {"furthest_move": "Zn by 0.52 Å", "move_over_0.5_Å": "1 Zn"}, "atoms_within_3.5_Å_xyz": "Ga 1.54 0.35 0.22; Ga -0.28 -1.58 0.44; Zn -2.01 1.11 -1.14; O 1.97 0.56 -1.60; O -1.31 -1.23 1.95; O 1.39 2.20 0.70; O -2.97 -0.19 -0.32; O -1.40 -2.50 -0.89; O -0.89 1.27 -2.72; O 0.86 -2.94 0.96; Ga 0.90 1.61 -2.68; O 3.14 -0.38 1.00", "trapped_electrons'_Kohn–Sham_level_eV": {"r²SCAN": -1.3, "HSE06": -2.01, "DD-PBE0": -3.12, "HISS": -2.58, "HSE06, relaxed": -2.05}, "formation_energy_eV": {"r²SCAN": 4.12, "HSE06": 3.94, "DD-PBE0": 4.05, "HISS": 4.32, "HSE06, relaxed": 3.94}}], "level_(+2/0)_from_the_conduction_edge_eV": {"r²SCAN": 0.57, "HSE06": 0.23, "DD-PBE0": -0.28, "HISS": -0.1, "HSE06, relaxed": 0.19}, "stable_charge_at_the_conduction_edge,_before_any_hop": {"r²SCAN": "+2", "HSE06": "+2", "DD-PBE0": "0", "HISS": "0", "HSE06, relaxed": "+2"}, "those_methods_agree_on_it": false, "notes": ["At charge +2, the film doesn't go back once the defect is undone, but in r²SCAN stays 0.45 eV over where it began."], "note_on_the_runs": "A run of rough relaxations has up to four, with the time of all and the steps of the longest.", "run_times": ["rough r²SCAN relaxations of a search, in our DFT code, 25 runs (167 to 168 atoms): 78 to 610 s each on 8 vCPUs (AMD EPYC).", "relaxations with a learned potential, and not DFT, 2 runs (167 atoms): 5 s each on one shared H100.", "r²SCAN relaxation and single point, in our DFT code, 3 runs (167 to 168 atoms): 252 to 461 s each on 8 vCPUs (AMD EPYC, Intel Xeon).", "single points in HSE06, DD-PBE0, HISS, with the search for lower states, in our DFT code, 2 runs (167 atoms): 46 to 61 s each on one H200.", "HSE06 relaxation and single point, in our DFT code, 2 runs (167 atoms): 20 to 40 s each on one H200.", "rough r²SCAN relaxations of a search, in our DFT code, 2 runs (167 atoms): 468 to 783 s each on 4 vCPUs (AMD EPYC).", "the molecule O₂ in each method, in our DFT code (2 atoms): 46 s on one H200.", "r²SCAN force constants by finite differences, in our DFT code (168 atoms): 371 s on 8 vCPUs (AMD EPYC).", "rough r²SCAN relaxations of a search, in our DFT code (168 atoms): 11 s on one H200.", "r²SCAN relaxation and single point, in our DFT code (168 atoms): 18 s on one H200.", "single points in HSE06, DD-PBE0, HISS, with the search for lower states, in our DFT code (168 atoms): 43 s on one H100.", "HSE06 relaxation and single point, in our DFT code (168 atoms): 23 s on one H100.", "single points in r²SCAN, HSE06, DD-PBE0, HISS, with the search for lower states, in our DFT code (168 atoms): 125 s on one H200.", "single points in HSE06, with the search for lower states, in our DFT code (168 atoms): 43 s on one H100."]}